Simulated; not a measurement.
{"formula": "CsRbSiO3", "space_group": "C2/m", "property": "Bader charges", "method": {"name": "r²SCAN, with Bader's analysis of the density", "program": "our DFT code", "known_error": "In our tests on over 100 crystals, our DFT code's and VASP's mean charges of an element differed by 0.01 e in the median, and by about 0.3 e at most, in perchlorates, where our DFT code's match a calculation with all the electrons."}, "notes": ["Sites are numbered by element in the order of the structure's list, and are given only where an element's atoms differ by 0.05 e or more.", "A Bader charge is not an oxidation state: in a salt it's usually smaller, and in an alloy it also counts how the atoms share the space.", "Our own script averages the atoms' charges, and gives any maximum of the density on a bond between two like atoms of a non-metal or metalloid to those atoms.", "The remaining notes are on the crystal's structure and ground state.", "The gap in r²SCAN is typically 20 to 30% too narrow, by our tests."], "structure": {"cell": {"a": 11.723, "b": 6.134, "c": 8.411, "beta": 128.94}, "sites": [["Cs", "4i", 0.192, 0, 0.7935], ["Rb", "4i", 0.4367, 0, 0.6601], ["Si", "4i", 0.1165, 0, 0.1767], ["O", "4g", 0, 0.1951, 0], ["O", "4i", 0.119, 0, 0.3683], ["O", "4i", 0.2719, 0, 0.2252]], "relaxed_in": "r²SCAN", "starting_structure": "a calculated one from the Open Quantum Materials Database"}, "values": {"mean_charges_e": {"Cs": 0.86, "Rb": 0.86, "Si": 3.26, "O": -1.66}, "charges_of_unlike_sites_e": {"O1": -1.7, "O2": -1.64, "O3": -1.64}, "mean_basin_volumes_Å3": {"Cs": 34.2, "Rb": 25.5, "Si": 3.1, "O": 18.3}}, "ground_state": {"method": "r²SCAN", "program": "our DFT code", "energy_above_hull_meV_per_atom": 16, "magnetic_order": "none"}, "run_times": {"this_property": ["Our DFT code, r²SCAN single point with Bader charges (12 atoms, 180 k-points): 23 s on 4 vCPUs (Intel Xeon)."]}}